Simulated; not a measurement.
{"material": "amorphous HfO₂ on Ga₂AsSb", "family": "amorphous insulators on silicon, germanium and other cubic channels", "design": {"channel": "Ga2AsSb", "host": "Hf", "guest": null, "share": 0.3, "nitrogen": 0}, "what": "one periodic stack of amorphous HfO₂ and Ga₂AsSb(001), with two interfaces", "formula": "Ga48Hf46As20O104Sb20", "method": "A stack is periodic, with two abrupt interfaces on Ga₂AsSb(001), and has no native oxide, interlayer, hydrogen or fixed charge. Both of the channel's faces end in Ga. The insulator has just enough extra anions to take the electrons of the faces' cut bonds. The channel is an unstrained, ordered cell of eight atoms, and not a random alloy. The insulator was melted and quenched between the faces by the learned potential PET-MAD, with every mass set to 25 u, under restraints that keep the channel whole, its back bonds free of anions, the anions apart and the film unpolarised. Then r²SCAN relaxed it for up to about eight steps at one k-point, with the channel's inner planes held, and lined up the two sides by the potentials at their atoms. The insulator's edges are medians over 6 cells of the glass alone, which PET-MAD quenched and r²SCAN relaxed. They are from PBE0 with 1/ε∞ of exact exchange, in one snapshot of PET-MAD's zero-point and 300 K vibrations. The channel's edges are HSE06's at r²SCAN's lattice, with the valence edge raised as spin–orbit coupling raises r²SCAN's. The code is our DFT code, but for the channel's lattice and spin–orbit shift and the glass's ε∞, which are VASP's.", "check_against_measurements": {"summary": "This method failed its check, against internal photoemission from one group on 12 channels and photoemission from seven groups on silicon. Between channels, a change in the insulator's conduction edge over the channel's valence edge was 0.68 eV off (root mean square), where 0.5 was allowed and predicting no change gives 0.70. A change of insulator was 0.69 eV off for electrons, against 0.64, and 0.87 for holes, against 0.92. Without silica, both were about twice as far off as predicting no change. Against internal photoemission, the conduction edges of insulators other than silica lay 0.5 eV too low on silicon, on average, and 0.5 eV too high on germanium. Barriers for holes were 0.7 eV too high on average, and Al₂O₃'s and HfO₂'s on silicon 0.9 to 2.3 eV too high. Nine of the alloy channels weren't compared, SiGe among them. The channel's gap, which the barrier for electrons subtracts, is unchecked, as are the density, the permittivity and the bonds.", "properties": {}}, "caveats": ["The potential feels no long-range field, and it sets where the ions near the interface end up, and so the interface's dipole. Melting eight pairs again in r²SCAN moved their mean barriers by up to 0.7 eV, and the standard errors leave that out.", "A stack has a gap if r²SCAN gives it over 0.3 eV at its one k-point. The others are averaged in, and the mean is unsound if they are the majority.", "By our own rule, a cell is partly crystallised if its cations' strongest Bragg peak is over half a perfect crystal's. Glassy ones have 0.15 to 0.4 of it, and some lie between.", "The hybrid's gaps of these glasses can miss those of real films by about 2 eV either way. Silica's is 9.9 eV against a measured 8.9 (Afanas'ev and Stesmans, 2000)."], "this_stack": {"electron_barrier_ev": 2.99, "hole_barrier_ev": 2.838, "r2scan_gap_at_one_k_point_ev": 1.132}, "mean_of_all_stacks": {"electron_barrier_ev": 2.563, "hole_barrier_ev": 3.264, "percent_with_a_gap": 100.0}, "partly_crystallised": false, "strongest_bragg_peak_of_the_cations": 0.284, "mean_atom_of_the_channel_faces": {"bonds_to_insulator_anions": 1.938, "bonds_to_insulator_cations": 0.0, "bonds_along_the_face": 0.0, "share_with_under_four_bonds": 0.062}, "largest_force_left_ev_angstrom": 0.054, "quench_ps": 13.8, "structure_from_learned_potential": {"lattice_angstrom": [[11.814, 0.0, 0.0], [0.0, 11.814, 0.0], [0.0, 0.0, 31.347]], "sites_fractional": [["Ga", 0.9965, 0.9709, 0.4758], ["Ga", 0.2553, 0.3124, 0.4732], ["Ga", 0.0007, 0.4824, 0.4614], ["Ga", 0.2084, 0.692, 0.4671], ["Ga", 0.5658, 0.0571, 0.4791], ["Ga", 0.7637, 0.286, 0.4697], ["Ga", 0.4855, 0.4898, 0.4725], ["Ga", 0.7598, 0.793, 0.4748], ["As", 0.1254, 0.3728, 0.4154], ["Sb", 0.3773, 0.1371, 0.4376], ["As", 0.1237, 0.8621, 0.4285], ["Sb", 0.3819, 0.6295, 0.4212], ["As", 0.6227, 0.3823, 0.4239], ["Sb", 0.8885, 0.1307, 0.4299], ["As", 0.6294, 0.8961, 0.427], ["Sb", 0.8647, 0.6333, 0.4277], ["Ga", 0.0088, 0.2442, 0.3749], ["Ga", 0.2471, 0.002, 0.3828], ["Ga", 0.0047, 0.7472, 0.3781], ["Ga", 0.2451, 0.5055, 0.3746], ["Ga", 0.5081, 0.2482, 0.3796], ["Ga", 0.7506, 0.01, 0.3787], ["Ga", 0.516, 0.7606, 0.3777], ["Ga", 0.7388, 0.5048, 0.3777], ["As", 0.125, 0.125, 0.3297], ["Sb", 0.375, 0.375, 0.3297], ["As", 0.125, 0.625, 0.3297], ["Sb", 0.375, 0.875, 0.3297], ["As", 0.625, 0.125, 0.3297], ["Sb", 0.875, 0.375, 0.3297], ["As", 0.625, 0.625, 0.3297], ["Sb", 0.875, 0.875, 0.3297], ["Ga", 0.0087, 0.0, 0.2826], ["Ga", 0.2413, 0.25, 0.2826], ["Ga", 0.0087, 0.5, 0.2826], ["Ga", 0.2413, 0.75, 0.2826], ["Ga", 0.5087, 0.0, 0.2826], ["Ga", 0.7413, 0.25, 0.2826], ["Ga", 0.5087, 0.5, 0.2826], ["Ga", 0.7413, 0.75, 0.2826], ["As", 0.125, 0.375, 0.2355], ["Sb", 0.375, 0.125, 0.2355], ["As", 0.125, 0.875, 0.2355], ["Sb", 0.375, 0.625, 0.2355], ["As", 0.625, 0.375, 0.2355], ["Sb", 0.875, 0.125, 0.2355], ["As", 0.625, 0.875, 0.2355], ["Sb", 0.875, 0.625, 0.2355], ["Ga", 0.0087, 0.25, 0.1884], ["Ga", 0.2413, 0.0, 0.1884], ["Ga", 0.0087, 0.75, 0.1884], ["Ga", 0.2413, 0.5, 0.1884], ["Ga", 0.5087, 0.25, 0.1884], ["Ga", 0.7413, 0.0, 0.1884], ["Ga", 0.5087, 0.75, 0.1884], ["Ga", 0.7413, 0.5, 0.1884], ["As", 0.125, 0.125, 0.1413], ["Sb", 0.375, 0.375, 0.1413], ["As", 0.125, 0.625, 0.1413], ["Sb", 0.375, 0.875, 0.1413], ["As", 0.625, 0.125, 0.1413], ["Sb", 0.875, 0.375, 0.1413], ["As", 0.625, 0.625, 0.1413], ["Sb", 0.875, 0.875, 0.1413], ["Ga", 0.0103, 0.9965, 0.0937], ["Ga", 0.2471, 0.2428, 0.0927], ["Ga", 0.0068, 0.4978, 0.0918], ["Ga", 0.2422, 0.7493, 0.0935], ["Ga", 0.5051, 0.0084, 0.0948], ["Ga", 0.7346, 0.2557, 0.092], ["Ga", 0.5055, 0.5072, 0.0948], ["Ga", 0.7523, 0.7388, 0.0947], ["As", 0.1233, 0.3631, 0.0477], ["Sb", 0.3857, 0.1304, 0.0405], ["As", 0.1261, 0.8658, 0.0442], ["Sb", 0.376, 0.6301, 0.0444], ["As", 0.6181, 0.3942, 0.0455], ["Sb", 0.8762, 0.1235, 0.0466], ["As", 0.6294, 0.8741, 0.0565], ["Sb", 0.8808, 0.6214, 0.0394], ["Ga", 0.031, 0.2181, 0.9989], ["Ga", 0.2387, 0.9986, 0.001], ["Ga", 0.045, 0.7168, 0.9918], ["Ga", 0.2428, 0.4856, 0.0034], ["Ga", 0.4708, 0.3134, 0.998], ["Ga", 0.7768, 0.9531, 0.0118], ["Ga", 0.5297, 0.7562, 0.0058], ["Ga", 0.7114, 0.5348, 0.9935], ["Hf", 0.1799, 0.9115, 0.712], ["Hf", 0.2058, 0.3065, 0.7974], ["Hf", 0.551, 0.6909, 0.6564], ["O", 0.8074, 0.8716, 0.9659], ["Hf", 0.973, 0.6857, 0.7085], ["O", 0.7249, 0.4719, 0.9418], ["O", 0.8888, 0.3937, 0.4948], ["O", 0.7831, 0.3624, 0.8765], ["O", 0.2795, 0.6007, 0.736], ["O", 0.8882, 0.6732, 0.6525], ["Hf", 0.9345, 0.2868, 0.8955], ["O", 0.525, 0.8542, 0.9573], ["Hf", 0.4096, 0.7021, 0.7605], ["O", 0.5506, 0.3109, 0.7672], ["O", 0.5402, 0.0668, 0.6084], ["O", 0.3936, 0.5498, 0.5654], ["O", 0.5278, 0.3063, 0.9446], ["Hf", 0.9661, 0.192, 0.7482], ["O", 0.8854, 0.5727, 0.8273], ["Hf", 0.7296, 0.3555, 0.7309], ["O", 0.5433, 0.2646, 0.8635], ["O", 0.7718, 0.1926, 0.7427], ["O", 0.3094, 0.0295, 0.6998], ["O", 0.2872, 0.7767, 0.7998], ["O", 0.1099, 0.9331, 0.6522], ["Hf", 0.573, 0.891, 0.8218], ["O", 0.6466, 0.1991, 0.4992], ["O", 0.0891, 0.207, 0.8836], ["O", 0.3944, 0.2403, 0.6768], ["Hf", 0.1962, 0.6303, 0.8031], ["O", 0.8203, 0.9741, 0.7138], ["O", 0.7472, 0.9254, 0.603], ["O", 0.503, 0.7666, 0.5616], ["Hf", 0.6471, 0.164, 0.564], ["Hf", 0.616, 0.3854, 0.8985], ["O", 0.265, 0.6792, 0.5215], ["O", 0.3705, 0.7043, 0.8999], ["O", 0.7441, 0.4986, 0.764], ["O", 0.1536, 0.2514, 0.649], ["O", 0.0884, 0.0792, 0.7124], ["O", 0.5618, 0.7151, 0.801], ["Hf", 0.012, 0.0638, 0.841], ["O", 0.2799, 0.9464, 0.9454], ["Hf", 0.4506, 0.9239, 0.7041], ["O", 0.5877, 0.0698, 0.8022], ["O", 0.942, 0.4858, 0.6243], ["O", 0.0146, 0.9904, 0.9046], ["Hf", 0.9593, 0.4986, 0.7798], ["O", 0.0516, 0.6578, 0.7688], ["O", 0.585, 0.5493, 0.5102], ["O", 0.3061, 0.3178, 0.7456], ["O", 0.7804, 0.3042, 0.5709], ["O", 0.5925, 0.3386, 0.689], ["O", 0.8631, 0.9003, 0.4937], ["O", 0.1506, 0.4705, 0.6623], ["O", 0.0027, 0.8602, 0.7206], ["Hf", 0.3423, 0.7225, 0.5766], ["O", 0.6443, 0.545, 0.8643], ["O", 0.1096, 0.6974, 0.6694], ["O", 0.1929, 0.0096, 0.8566], ["Hf", 0.2544, 0.5972, 0.6717], ["Hf", 0.8662, 0.1821, 0.6085], ["O", 0.9244, 0.0473, 0.782], ["O", 0.7872, 0.5502, 0.5737], ["O", 0.9406, 0.2599, 0.9555], ["O", 0.5316, 0.2864, 0.5967], ["Hf", 0.4039, 0.8593, 0.9124], ["O", 0.0302, 0.9841, 0.5334], ["Hf", 0.4829, 0.6206, 0.8606], ["Hf", 0.8893, 0.8787, 0.7732], ["O", 0.1201, 0.4544, 0.8018], ["O", 0.9963, 0.2932, 0.5918], ["Hf", 0.6381, 0.6408, 0.5575], ["Hf", 0.923, 0.8532, 0.898], ["Hf", 0.482, 0.2092, 0.8106], ["O", 0.9918, 0.7984, 0.5826], ["O", 0.8276, 0.7239, 0.7479], ["O", 0.5658, 0.0605, 0.7051], ["O", 0.3193, 0.8099, 0.7122], ["O", 0.9731, 0.5135, 0.7144], ["Hf", 0.0313, 0.6442, 0.6072], ["Hf", 0.4515, 0.3954, 0.7212], ["Hf", 0.1817, 0.0892, 0.9144], ["Hf", 0.5485, 0.1886, 0.6539], ["O", 0.372, 0.586, 0.8141], ["O", 0.4627, 0.4761, 0.894], ["Hf", 0.6857, 0.7948, 0.9262], ["O", 0.8993, 0.3419, 0.7665], ["O", 0.2826, 0.3814, 0.5885], ["Hf", 0.3501, 0.3465, 0.9064], ["Hf", 0.1252, 0.9541, 0.5873], ["O", 0.5655, 0.7847, 0.8777], ["Hf", 0.2958, 0.9627, 0.8092], ["O", 0.1332, 0.1076, 0.9791], ["O", 0.164, 0.3311, 0.5223], ["O", 0.3498, 0.4273, 0.4948], ["O", 0.164, 0.9472, 0.7723], ["O", 0.313, 0.1862, 0.9189], ["Hf", 0.106, 0.5688, 0.9116], ["O", 0.7128, 0.1755, 0.6328], ["Hf", 0.6921, 0.0495, 0.7478], ["O", 0.0818, 0.1894, 0.7989], ["Hf", 0.0204, 0.3777, 0.6714], ["O", 0.6394, 0.6716, 0.9774], ["Hf", 0.5892, 0.9035, 0.5907], ["O", 0.8131, 0.6943, 0.9079], ["O", 0.8867, 0.1547, 0.8606], ["O", 0.7601, 0.9019, 0.8865], ["O", 0.8068, 0.0927, 0.5569], ["Hf", 0.4438, 0.4327, 0.6069], ["O", 0.8103, 0.3983, 0.6773], ["O", 0.0259, 0.7387, 0.9339], ["O", 0.0462, 0.5261, 0.5566], ["O", 0.9284, 0.1836, 0.6752], ["O", 0.6813, 0.6065, 0.689], ["O", 0.5881, 0.5371, 0.6155], ["O", 0.1359, 0.6525, 0.8595], ["O", 0.2017, 0.1014, 0.5806], ["O", 0.9715, 0.47, 0.9019], ["Hf", 0.8126, 0.5382, 0.8816], ["Hf", 0.8674, 0.9175, 0.5601], ["Hf", 0.9619, 0.0075, 0.6764], ["O", 0.5073, 0.8683, 0.6477], ["O", 0.3402, 0.121, 0.7931], ["O", 0.9505, 0.0256, 0.6119], ["O", 0.3429, 0.39, 0.976], ["O", 0.3909, 0.4723, 0.6666], ["O", 0.6638, 0.7348, 0.6151], ["Hf", 0.6694, 0.6428, 0.7516], ["O", 0.4561, 0.9002, 0.7724], ["O", 0.3849, 0.6798, 0.6401], ["Hf", 0.9001, 0.4237, 0.5591], ["O", 0.3281, 0.3139, 0.8395], ["O", 0.587, 0.01, 0.5348], ["Hf", 0.2363, 0.1981, 0.699], ["O", 0.2156, 0.4459, 0.9079], ["O", 0.7197, 0.9034, 0.7857], ["Hf", 0.7782, 0.5418, 0.641], ["O", 0.2016, 0.6217, 0.5997], ["O", 0.5089, 0.55, 0.7422], ["O", 0.1318, 0.5563, 0.4816], ["O", 0.262, 0.8664, 0.5813], ["Hf", 0.1664, 0.2595, 0.5831], ["O", 0.1441, 0.5906, 0.977], ["O", 0.429, 0.9435, 0.857], ["O", 0.0952, 0.2977, 0.726], ["O", 0.5425, 0.7615, 0.7178], ["O", 0.9533, 0.878, 0.8339], ["Hf", 0.2261, 0.507, 0.5402], ["O", 0.7303, 0.7707, 0.5328]]}, "structure_after_r2scan": {"lattice_angstrom": [[11.814, 0.0, 0.0], [0.0, 11.814, 0.0], [0.0, 0.0, 31.347]], "sites_fractional": [["Ga", 0.9848, 0.9666, 0.4762], ["Ga", 0.2429, 0.308, 0.4736], ["Ga", 0.9905, 0.4769, 0.4623], ["Ga", 0.1981, 0.6889, 0.4675], ["Ga", 0.5555, 0.0529, 0.4788], ["Ga", 0.754, 0.2822, 0.4709], ["Ga", 0.4726, 0.4862, 0.4729], ["Ga", 0.7498, 0.7878, 0.4742], ["As", 0.1185, 0.3719, 0.4152], ["Sb", 0.3706, 0.1363, 0.4376], ["As", 0.1161, 0.8593, 0.4291], ["Sb", 0.374, 0.6294, 0.4222], ["As", 0.6155, 0.3805, 0.4243], ["Sb", 0.8828, 0.1298, 0.4306], ["As", 0.6223, 0.8944, 0.4264], ["Sb", 0.8593, 0.6306, 0.428], ["Ga", 0.0048, 0.2407, 0.3749], ["Ga", 0.2443, 0.9993, 0.3835], ["Ga", 0.0011, 0.744, 0.3781], ["Ga", 0.2423, 0.5032, 0.375], ["Ga", 0.5044, 0.2452, 0.3798], ["Ga", 0.7477, 0.0076, 0.379], ["Ga", 0.5113, 0.757, 0.378], ["Ga", 0.7351, 0.5017, 0.378], ["As", 0.125, 0.125, 0.3297], ["Sb", 0.375, 0.375, 0.3297], ["As", 0.125, 0.625, 0.3297], ["Sb", 0.375, 0.875, 0.3297], ["As", 0.625, 0.125, 0.3297], ["Sb", 0.875, 0.375, 0.3297], ["As", 0.625, 0.625, 0.3297], ["Sb", 0.875, 0.875, 0.3297], ["Ga", 0.0087, 0.0, 0.2826], ["Ga", 0.2413, 0.25, 0.2826], ["Ga", 0.0087, 0.5, 0.2826], ["Ga", 0.2413, 0.75, 0.2826], ["Ga", 0.5087, 0.0, 0.2826], ["Ga", 0.7413, 0.25, 0.2826], ["Ga", 0.5087, 0.5, 0.2826], ["Ga", 0.7413, 0.75, 0.2826], ["As", 0.125, 0.375, 0.2355], ["Sb", 0.375, 0.125, 0.2355], ["As", 0.125, 0.875, 0.2355], ["Sb", 0.375, 0.625, 0.2355], ["As", 0.625, 0.375, 0.2355], ["Sb", 0.875, 0.125, 0.2355], ["As", 0.625, 0.875, 0.2355], ["Sb", 0.875, 0.625, 0.2355], ["Ga", 0.0087, 0.25, 0.1884], ["Ga", 0.2413, 0.0, 0.1884], ["Ga", 0.0087, 0.75, 0.1884], ["Ga", 0.2413, 0.5, 0.1884], ["Ga", 0.5087, 0.25, 0.1884], ["Ga", 0.7413, 0.0, 0.1884], ["Ga", 0.5087, 0.75, 0.1884], ["Ga", 0.7413, 0.5, 0.1884], ["As", 0.125, 0.125, 0.1413], ["Sb", 0.375, 0.375, 0.1413], ["As", 0.125, 0.625, 0.1413], ["Sb", 0.375, 0.875, 0.1413], ["As", 0.625, 0.125, 0.1413], ["Sb", 0.875, 0.375, 0.1413], ["As", 0.625, 0.625, 0.1413], ["Sb", 0.875, 0.875, 0.1413], ["Ga", 0.0097, 0.9955, 0.093], ["Ga", 0.2482, 0.2404, 0.0929], ["Ga", 0.0077, 0.4961, 0.092], ["Ga", 0.244, 0.7479, 0.0939], ["Ga", 0.5085, 0.0063, 0.0937], ["Ga", 0.7363, 0.2533, 0.0915], ["Ga", 0.508, 0.5052, 0.0946], ["Ga", 0.7531, 0.7401, 0.094], ["As", 0.1233, 0.3602, 0.0481], ["Sb", 0.3852, 0.1261, 0.0399], ["As", 0.1281, 0.8642, 0.0444], ["Sb", 0.3789, 0.6291, 0.0447], ["As", 0.6222, 0.3928, 0.0447], ["Sb", 0.8757, 0.1197, 0.0433], ["As", 0.6348, 0.8745, 0.0522], ["Sb", 0.8816, 0.6205, 0.0391], ["Ga", 0.0351, 0.2149, 0.9982], ["Ga", 0.2393, 0.9939, 0.9993], ["Ga", 0.0508, 0.713, 0.9941], ["Ga", 0.2454, 0.4841, 0.0057], ["Ga", 0.4745, 0.3066, 0.9991], ["Ga", 0.7775, 0.9531, 0.0033], ["Ga", 0.5305, 0.7526, 0.0044], ["Ga", 0.7145, 0.535, 0.9921], ["Hf", 0.1605, 0.9021, 0.7136], ["Hf", 0.2073, 0.2708, 0.8091], ["Hf", 0.5358, 0.6865, 0.6576], ["O", 0.8033, 0.8848, 0.9519], ["Hf", 0.9571, 0.6709, 0.7109], ["O", 0.727, 0.4724, 0.9406], ["O", 0.8771, 0.3889, 0.4946], ["O", 0.7923, 0.3583, 0.8781], ["O", 0.2656, 0.5888, 0.7354], ["O", 0.8744, 0.6627, 0.6542], ["Hf", 0.9485, 0.289, 0.8913], ["O", 0.512, 0.8439, 0.9555], ["Hf", 0.3962, 0.6949, 0.7597], ["O", 0.5296, 0.3017, 0.7676], ["O", 0.5219, 0.0623, 0.6078], ["O", 0.3802, 0.5439, 0.5656], ["O", 0.5247, 0.2979, 0.9444], ["Hf", 0.9439, 0.1807, 0.7468], ["O", 0.8859, 0.5339, 0.8221], ["Hf", 0.7083, 0.3451, 0.732], ["O", 0.5706, 0.2538, 0.8608], ["O", 0.749, 0.1786, 0.742], ["O", 0.2879, 0.0224, 0.7025], ["O", 0.2733, 0.7622, 0.7998], ["O", 0.0939, 0.9233, 0.6528], ["Hf", 0.57, 0.882, 0.8277], ["O", 0.6359, 0.1935, 0.4983], ["O", 0.1099, 0.2116, 0.8742], ["O", 0.3739, 0.2289, 0.6789], ["Hf", 0.1902, 0.6107, 0.8036], ["O", 0.8043, 0.9625, 0.7147], ["O", 0.7279, 0.9212, 0.6017], ["O", 0.4872, 0.7626, 0.5602], ["Hf", 0.6306, 0.1583, 0.5643], ["Hf", 0.6212, 0.377, 0.8985], ["O", 0.2548, 0.6727, 0.5215], ["O", 0.3462, 0.679, 0.8996], ["O", 0.7038, 0.4857, 0.7649], ["O", 0.1411, 0.2441, 0.6496], ["O", 0.0676, 0.0687, 0.7124], ["O", 0.5462, 0.7054, 0.8014], ["Hf", 0.0083, 0.0488, 0.8379], ["O", 0.2692, 0.9358, 0.9437], ["Hf", 0.4294, 0.9174, 0.7049], ["O", 0.5711, 0.0576, 0.8022], ["O", 0.9211, 0.4785, 0.6236], ["O", 0.0117, 0.9887, 0.9056], ["Hf", 0.9748, 0.4653, 0.7769], ["O", 0.048, 0.6307, 0.7675], ["O", 0.5731, 0.5448, 0.5101], ["O", 0.2825, 0.3033, 0.7497], ["O", 0.7669, 0.296, 0.5694], ["O", 0.5691, 0.3303, 0.6896], ["O", 0.8509, 0.8961, 0.4927], ["O", 0.1301, 0.4663, 0.6587], ["O", 0.9868, 0.8472, 0.7227], ["Hf", 0.328, 0.7168, 0.5772], ["O", 0.6429, 0.5323, 0.8627], ["O", 0.0928, 0.6874, 0.6706], ["O", 0.1832, 0.9957, 0.8568], ["Hf", 0.2391, 0.5891, 0.6718], ["Hf", 0.8492, 0.1722, 0.6084], ["O", 0.9079, 0.0362, 0.7826], ["O", 0.7699, 0.5436, 0.5736], ["O", 0.9632, 0.2557, 0.9501], ["O", 0.5139, 0.2811, 0.5966], ["Hf", 0.3863, 0.8341, 0.9119], ["O", 0.0163, 0.9738, 0.5337], ["Hf", 0.4717, 0.6005, 0.8596], ["Hf", 0.8701, 0.8694, 0.7741], ["O", 0.1264, 0.4278, 0.8053], ["O", 0.9807, 0.2872, 0.5944], ["Hf", 0.6239, 0.6369, 0.5577], ["Hf", 0.9285, 0.8465, 0.9028], ["Hf", 0.4781, 0.2029, 0.8143], ["O", 0.9749, 0.7892, 0.5836], ["O", 0.8162, 0.7106, 0.7508], ["O", 0.5471, 0.0519, 0.7034], ["O", 0.2992, 0.8001, 0.7112], ["O", 0.9554, 0.4987, 0.7132], ["Hf", 0.0153, 0.6362, 0.6091], ["Hf", 0.4269, 0.3857, 0.7226], ["Hf", 0.1787, 0.0832, 0.9129], ["Hf", 0.5285, 0.1829, 0.6544], ["O", 0.3621, 0.5684, 0.8129], ["O", 0.4632, 0.4601, 0.8943], ["Hf", 0.6687, 0.7903, 0.9202], ["O", 0.8744, 0.33, 0.7656], ["O", 0.2694, 0.3737, 0.5876], ["Hf", 0.3506, 0.3366, 0.912], ["Hf", 0.1092, 0.9463, 0.588], ["O", 0.5402, 0.7521, 0.8803], ["Hf", 0.288, 0.9492, 0.8086], ["O", 0.1335, 0.102, 0.9782], ["O", 0.1488, 0.3236, 0.5218], ["O", 0.3373, 0.4221, 0.4944], ["O", 0.149, 0.9392, 0.7745], ["O", 0.3132, 0.1741, 0.921], ["Hf", 0.113, 0.564, 0.9125], ["O", 0.6939, 0.1712, 0.631], ["Hf", 0.6701, 0.0363, 0.7472], ["O", 0.0702, 0.1733, 0.7941], ["Hf", 0.0049, 0.3681, 0.6682], ["O", 0.6428, 0.6725, 0.9753], ["Hf", 0.569, 0.8985, 0.5912], ["O", 0.8046, 0.7052, 0.8975], ["O", 0.8973, 0.1525, 0.8608], ["O", 0.6797, 0.9085, 0.8752], ["O", 0.7925, 0.0855, 0.5561], ["Hf", 0.4283, 0.4276, 0.6076], ["O", 0.7857, 0.3909, 0.6775], ["O", 0.0274, 0.7385, 0.9356], ["O", 0.032, 0.5179, 0.5571], ["O", 0.907, 0.1674, 0.6743], ["O", 0.6697, 0.6083, 0.6891], ["O", 0.5733, 0.5316, 0.6168], ["O", 0.1225, 0.6423, 0.8586], ["O", 0.1825, 0.0954, 0.5802], ["O", 0.9729, 0.4764, 0.903], ["Hf", 0.8138, 0.5335, 0.8778], ["Hf", 0.8506, 0.9088, 0.56], ["Hf", 0.9433, 0.9943, 0.676], ["O", 0.4865, 0.8609, 0.6475], ["O", 0.322, 0.1183, 0.7999], ["O", 0.9331, 0.0141, 0.6115], ["O", 0.3444, 0.385, 0.9791], ["O", 0.3677, 0.4581, 0.6666], ["O", 0.645, 0.7316, 0.6144], ["Hf", 0.6536, 0.6355, 0.7521], ["O", 0.4353, 0.8965, 0.7708], ["O", 0.3711, 0.6685, 0.6404], ["Hf", 0.8838, 0.4182, 0.56], ["O", 0.3429, 0.3009, 0.8453], ["O", 0.5716, 0.0049, 0.5342], ["Hf", 0.2151, 0.1908, 0.7021], ["O", 0.2141, 0.4347, 0.9104], ["O", 0.7016, 0.8894, 0.7837], ["Hf", 0.759, 0.5331, 0.642], ["O", 0.1869, 0.6173, 0.5993], ["O", 0.4881, 0.5463, 0.738], ["O", 0.1203, 0.5535, 0.4817], ["O", 0.2462, 0.8601, 0.5806], ["Hf", 0.1511, 0.2536, 0.5838], ["O", 0.147, 0.5897, 0.9783], ["O", 0.4128, 0.9203, 0.8578], ["O", 0.0644, 0.2932, 0.7234], ["O", 0.5263, 0.7588, 0.718], ["O", 0.9326, 0.8733, 0.8373], ["Hf", 0.212, 0.5022, 0.5409], ["O", 0.7201, 0.7632, 0.5319]]}, "definitions": "The barrier for holes is the channel's valence edge less the insulator's, and that for electrons is the insulator's conduction edge less the channel's. By our own rule, the glass's valence edge passes over one filled level for every 20 anions, which in oxides usually puts it 0.2 to 0.7 eV under the highest, and with nitrogen can put it further. Its conduction edge passes over up to as many empty levels that are spread over fewer than ten atoms.", "run_times": ["r²SCAN and HSE06 on the channel's crystal in our DFT code (8 atoms): 91 s on 16 vCPUs (AMD EPYC).", "melt, quench and vibrations of the glass with PET-MAD, 6 runs (99 atoms): 858 to 1,550 s each on 4 vCPUs (AMD EPYC, Intel Xeon).", "r²SCAN relaxation of the glass in our DFT code, 6 runs (99 atoms): 121 to 575 s each on 16 vCPUs (AMD EPYC, Intel Xeon).", "levels of the glass in our DFT code, once with HSE06 and twice with dielectric-dependent PBE0, 6 runs (99 atoms): 457 to 883 s each on 16 vCPUs (AMD EPYC, Intel Xeon).", "melt and quench of the insulator on the channel with PET-MAD, 10 runs (238 atoms): 566 to 1,304 s each on 16 vCPUs (AMD EPYC, Intel Xeon).", "r²SCAN relaxation of the stack in our DFT code, 10 runs (238 atoms): 305 to 1,353 s each on 16 vCPUs (AMD EPYC, Intel Xeon)."]}